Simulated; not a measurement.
{"series": "Binding of C₈H₄O₄²⁻, to give M(III) with 1 × phthalate, at a net charge of +1", "what_changes": "the element M", "about": "These values are gathered from the members' own records, and the series may have further members that aren't given here. A pair of members is compared in the methods that have both. The methods disagree on it if two put it in opposite orders, each by more than any stated margin, and it's otherwise too close to tell if one is within that margin. Signs are counted likewise. A percentage is null where the mean size is within the margin. Agreement between methods doesn't show that they're right.", "quantities": [{"quantity": "log₁₀ K of binding, with 12 outer waters", "methods_and_checks": ["Single points in def2-TZVPD and SMD water, with any CCSD(T) in a local approximation (DLPNO) and near its basis limit, on B3LYP-D4's structures and vibrations of the lowest forms that a learned potential proposed, at 25 °C. Any CCSD(T) has ωB97M-V's outer waters. All methods share their arrangements, which scatter by about 6 kJ/mol a solute, so small differences between members may be chance. Against 553 binding constants that were measured, or follow from measured constants, ωB97M-V's values with 12 outer waters were 2.5 powers of ten off on average (50% of their mean size), with a mean error of +1.8. The other methods' average misses were: PBE0-D3(BJ) 3.3, r²SCAN-D4 2.9, CCSD(T) 2.5 (on 131). Between like-charged cases that differ only in the ion or the ligand, the 2741 changes were off by 67% of their measured mean size, and 92% of the 1754 of a power of ten or more had the right sign. Within one oxidation state, the 2708 changes were off by 67% of their measured mean size, and 92% of the 1736 of a power of ten or more had the right sign. The check of ωB97M-V, whose marks were 2 powers of ten, 50% and 85%, was missed."], "members": [{"member": "Al", "note": "[Al(H₂O)₆]³⁺ + C₈H₄O₄²⁻ ⇌ [Al(C₈H₄O₄)(H₂O)₄]⁺ + 2 H₂O.", "ωB97M-V": 6.1, "PBE0-D3(BJ)": 6.9, "r²SCAN-D4": 5.9, "CCSD(T)": 6.9}, {"member": "Fe", "note": "[Fe(H₂O)₆]³⁺ + C₈H₄O₄²⁻ ⇌ [Fe(C₈H₄O₄)(H₂O)₄]⁺ + 2 H₂O.", "ωB97M-V": 7.6, "PBE0-D3(BJ)": 8.4, "r²SCAN-D4": 8.6}, {"member": "Ga", "note": "[Ga(H₂O)₆]³⁺ + C₈H₄O₄²⁻ ⇌ [Ga(C₈H₄O₄)(H₂O)₄]⁺ + 2 H₂O.", "ωB97M-V": 3.8, "PBE0-D3(BJ)": 4.2, "r²SCAN-D4": 3.1}, {"member": "Ru", "note": "[Ru(H₂O)₆]³⁺ + C₈H₄O₄²⁻ ⇌ [Ru(C₈H₅O₄)(OH)(H₂O)₄]⁺ + H₂O.", "ωB97M-V": 8.4, "PBE0-D3(BJ)": 8.6, "r²SCAN-D4": 9.0}, {"member": "In", "note": "[In(H₂O)₆]³⁺ + C₈H₄O₄²⁻ ⇌ [In(C₈H₅O₄)(OH)(H₂O)₄]⁺ + H₂O.", "ωB97M-V": 6.3, "PBE0-D3(BJ)": 7.4, "r²SCAN-D4": 7.1}, {"member": "Ce", "note": "[Ce(H₂O)₈]³⁺ + C₈H₄O₄²⁻ ⇌ [Ce(C₈H₄O₄)(H₂O)₈]⁺.", "ωB97M-V": 7.5, "PBE0-D3(BJ)": 6.1, "r²SCAN-D4": 7.6}], "agreement": {"margin": 0.5, "all methods": {"on_each_member's_sign": {"agree": 6, "disagree": 0}, "on_each_pair's_order": {"agree": 10, "disagree": 2, "too_close_to_tell": 3}}, "PBE0-D3(BJ) against ωB97M-V": {"on_each_member's_sign": {"agree": 6, "disagree": 0}, "on_each_pair's_order": {"agree": 10, "disagree": 2, "too_close_to_tell": 3}, "mean_difference": 0.317, "mean_absolute_difference_as_percent_of_the_mean_size": 11.8, "mean_absolute_difference_in_changes_between_members_as_percent_of_their_mean_size": 51.2}, "r²SCAN-D4 against ωB97M-V": {"on_each_member's_sign": {"agree": 6, "disagree": 0}, "on_each_pair's_order": {"agree": 11, "disagree": 0, "too_close_to_tell": 4}, "mean_difference": 0.267, "mean_absolute_difference_as_percent_of_the_mean_size": 8.6, "mean_absolute_difference_in_changes_between_members_as_percent_of_their_mean_size": 41.8}}}, {"quantity": "log₁₀ K of binding, with no outer waters", "methods_and_checks": ["Single points in def2-TZVPD and SMD water, with any CCSD(T) in a local approximation (DLPNO) and near its basis limit, on B3LYP-D4's structures and vibrations of the lowest forms that a learned potential proposed, at 25 °C. Each species' form was chosen by ωB97M-V, allowing for outer waters, and so needn't be its lowest without them, or in another method. Against 553 binding constants that were measured, or follow from measured constants, ωB97M-V's values with no outer waters were 9.3 powers of ten off on average (185% of their mean size), with a mean error of +9.3. The other methods' average misses were: PBE0-D3(BJ) 10.0, r²SCAN-D4 10.1, LC-ωPBE-D3(BJ) 10.4, CCSD(T) 9.1 (on 188). Between like-charged cases that differ only in the ion or the ligand, the 2741 changes were off by 121% of their measured mean size, and 93% of the 1754 of a power of ten or more had the right sign. Within one oxidation state, the 2708 changes were off by 120% of their measured mean size, and 93% of the 1736 of a power of ten or more had the right sign. The check of ωB97M-V, whose marks were 2 powers of ten, 50% and 85%, was missed."], "members": [{"member": "Al", "note": "[Al(H₂O)₆]³⁺ + C₈H₄O₄²⁻ ⇌ [Al(C₈H₄O₄)(H₂O)₄]⁺ + 2 H₂O.", "ωB97M-V": 21.4, "PBE0-D3(BJ)": 21.8, "r²SCAN-D4": 20.7, "LC-ωPBE-D3(BJ)": 22.0, "CCSD(T)": 22.1}, {"member": "Fe", "note": "[Fe(H₂O)₆]³⁺ + C₈H₄O₄²⁻ ⇌ [Fe(C₈H₄O₄)(H₂O)₄]⁺ + 2 H₂O.", "ωB97M-V": 24.6, "PBE0-D3(BJ)": 25.9, "r²SCAN-D4": 26.8, "LC-ωPBE-D3(BJ)": 25.5}, {"member": "Ga", "note": "[Ga(H₂O)₆]³⁺ + C₈H₄O₄²⁻ ⇌ [Ga(C₈H₄O₄)(H₂O)₄]⁺ + 2 H₂O.", "ωB97M-V": 21.1, "PBE0-D3(BJ)": 21.4, "r²SCAN-D4": 20.8, "LC-ωPBE-D3(BJ)": 21.8}, {"member": "Ru", "note": "[Ru(H₂O)₆]³⁺ + C₈H₄O₄²⁻ ⇌ [Ru(C₈H₅O₄)(OH)(H₂O)₄]⁺ + H₂O.", "ωB97M-V": 24.6, "PBE0-D3(BJ)": 26.0, "r²SCAN-D4": 27.6, "LC-ωPBE-D3(BJ)": 23.4}, {"member": "In", "note": "[In(H₂O)₆]³⁺ + C₈H₄O₄²⁻ ⇌ [In(C₈H₅O₄)(OH)(H₂O)₄]⁺ + H₂O.", "ωB97M-V": 16.5, "PBE0-D3(BJ)": 17.0, "r²SCAN-D4": 17.8, "LC-ωPBE-D3(BJ)": 15.5}, {"member": "Ce", "note": "[Ce(H₂O)₈]³⁺ + C₈H₄O₄²⁻ ⇌ [Ce(C₈H₄O₄)(H₂O)₈]⁺.", "ωB97M-V": 12.2, "PBE0-D3(BJ)": 12.2, "r²SCAN-D4": 14.2, "LC-ωPBE-D3(BJ)": 10.4}], "agreement": {"margin": 0.5, "all methods": {"on_each_member's_sign": {"agree": 6, "disagree": 0}, "on_each_pair's_order": {"agree": 13, "disagree": 1, "too_close_to_tell": 1}}, "PBE0-D3(BJ) against ωB97M-V": {"on_each_member's_sign": {"agree": 6, "disagree": 0}, "on_each_pair's_order": {"agree": 13, "disagree": 0, "too_close_to_tell": 2}, "mean_difference": 0.65, "mean_absolute_difference_as_percent_of_the_mean_size": 3.2, "mean_absolute_difference_in_changes_between_members_as_percent_of_their_mean_size": 11.7}, "r²SCAN-D4 against ωB97M-V": {"on_each_member's_sign": {"agree": 6, "disagree": 0}, "on_each_pair's_order": {"agree": 13, "disagree": 0, "too_close_to_tell": 2}, "mean_difference": 1.25, "mean_absolute_difference_as_percent_of_the_mean_size": 7.9, "mean_absolute_difference_in_changes_between_members_as_percent_of_their_mean_size": 30.8}, "LC-ωPBE-D3(BJ) against ωB97M-V": {"on_each_member's_sign": {"agree": 6, "disagree": 0}, "on_each_pair's_order": {"agree": 13, "disagree": 0, "too_close_to_tell": 2}, "mean_difference": -0.3, "mean_absolute_difference_as_percent_of_the_mean_size": 5.1, "mean_absolute_difference_in_changes_between_members_as_percent_of_their_mean_size": 24.0}}}, {"quantity": "the product's shortest bond from the centre to that ligand, in Å", "methods_and_checks": ["B3LYP-D4 in C-PCM water, with no outer waters. Each species' form was chosen by ωB97M-V, allowing for outer waters, and so needn't be its lowest without them, or in another method."], "members": [{"member": "Al", "note": "In [Al(C₈H₄O₄)(H₂O)₄]⁺.", "B3LYP-D4": 1.822}, {"member": "Fe", "note": "In [Fe(C₈H₄O₄)(H₂O)₄]⁺.", "B3LYP-D4": 1.904}, {"member": "Ga", "note": "In [Ga(C₈H₄O₄)(H₂O)₄]⁺.", "B3LYP-D4": 1.912}, {"member": "Ru", "note": "In [Ru(C₈H₅O₄)(OH)(H₂O)₄]⁺.", "B3LYP-D4": 2.026}, {"member": "In", "note": "In [In(C₈H₅O₄)(OH)(H₂O)₄]⁺.", "B3LYP-D4": 2.163}, {"member": "Ce", "note": "In [Ce(C₈H₄O₄)(H₂O)₈]⁺.", "B3LYP-D4": 2.439}]}]}